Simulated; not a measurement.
{"formula": "ScGa7N8", "space_group": "Cm", "property": "point defect", "of": {"defect": "Si on Ga's site", "site": ["Ga", "4b", 0.2518, 0.2526, 0.5012]}, "method": {"name": "r²SCAN supercell at one k-point, searched from several starting structures in PBEsol, corrected for its size, and set against HSE06's band edges, with the energies of the states that are stable or nearly so from a larger supercell of 128 atoms", "program": "VASP 6.6.1, with our DFT code for the band edges and the permittivity, and pydefect 0.10.1 for the correction", "known_error": "Twenty donors' levels were 0.15 eV from measured ones on average, but the seven deeper than 0.1 eV were 0.4 off and the worst 1.4; formation energies were 0.5 eV off for Schottky and Frenkel pairs, nearly all in halides, and a like calculation of neutral oxygen vacancies was 0.8 eV off; those tests had no larger supercell."}, "notes": ["Only the nearest neighbours are listed, so longer bonds may be left out. An element's sites are numbered in the order in which the structure lists them. HSE06 often makes so wide a gap too narrow, by a few tenths of an eV or, in the widest, by over 2 eV, so levels may lie further from one edge or both than is given, and one just inside the true gap may be missed. The edges' error also passes into the formation energies of charged states, and of those with a shallow or localised carrier.", "The remaining notes are on the crystal's structure and ground state.", "The gap in r²SCAN is typically 20 to 30% too narrow, by our tests."], "caution": "Some of these results are doubtful; see the notes after them.", "structure": {"cell": {"a": 10.434, "b": 6.445, "c": 7.64, "beta": 133}, "sites": [["Sc", "2a", 0, 0, 0], ["Ga", "2a", 0.0884, 0, 0.6671], ["Ga", "2a", 0.504, 0, 0.0043], ["Ga", "2a", 0.5812, 0, 0.6645], ["Ga", "4b", 0.2518, 0.2526, 0.5012], ["Ga", "4b", 0.338, 0.248, 0.1709], ["N", "2a", 0.1984, 0, 0.9997], ["N", "2a", 0.2771, 0, 0.6679], ["N", "2a", 0.6937, 0, 0.0023], ["N", "2a", 0.7623, 0, 0.6538], ["N", "4b", 0.027, 0.2599, 0.1763], ["N", "4b", 0.4406, 0.2518, 0.5021]], "relaxed_in": "r²SCAN", "starting_structure": "an ordered model of a disordered alloy, made by putting other elements into a structure from the Materials Project or the Crystallography Open Database and relaxing it with the learned potential PET-OMat"}, "values": {"host_band_gap_eV": 3.38, "stable_charges": [1, 0], "transition_levels": [{"charges": "+1/0", "above_valence_band_eV": 3.36, "below_conduction_band_eV": 0.03, "kind": "shallow donor"}], "formation_energy_with_fermi_level_at_valence_band_top_eV": {"+1": -2.44, "0": 0.92}, "formation_energy_with_fermi_level_in_mid_gap_eV": -0.75, "growth_for_these_energies": {"favours_the_defect": "most", "chemical_potentials_from_elements_at_0_K_eV": {"Si": -1.25, "Ga": 0.0}, "in_equilibrium_with": ["the phases into which the crystal would decompose, in its place", "elemental Ga", "solid ScN from the Materials Project", "solid Si₃N₄ from the Materials Project"]}}, "ground_state": {"method": "r²SCAN", "program": "our DFT code", "energy_above_hull_meV_per_atom": 71, "magnetic_order": "none"}, "notes_on_the_results": {"notes": ["Charges from +1 to −1 were calculated, in a supercell of 64 atoms whose images lie 10.0 Å apart. There, at one mean-value k-point, away from Γ, VASP relaxed 37 defect structures with PBEsol, and then, with r²SCAN, the best at each charge that the defect held. A relaxation stops, often at its first step in the second functional, once it is predicted to gain under 4 meV more in the first or 8 meV in the second, and that gain is counted. One that runs out of steps may have up to 50 meV left. The size correction (after Kumagai and Oba) uses a static permittivity of 10.1 to 11.2 by axis. Each of three sites of Ga had its own search through the charges. The numbers here are for the site Ga4, on which the defect costs least in r²SCAN, to within 0.05 eV, at a charge of +1. Of the five sites that Ga has, only three were calculated.", "Aligned by the mean electrostatic potential, HSE06's valence-band top lies 0.53 eV below r²SCAN's, and its conduction-band bottom 0.28 eV above r²SCAN's, whose gap is 2.56 eV with the supercell's settings. Unless it is said below, a deep level stays put while those edges move, so its depth changes by that edge's shift.", "With r²SCAN, VASP also relaxed the states that are stable or nearly so in a larger supercell, of 128 atoms whose images lie 12.3 Å apart, and corrected them likewise. That changed their energies by +0.03 eV at +1. The results include those changes, while the structures and any other state's energy are the first cell's. Counting from the valence-band top, the first cell alone gave (+1/0) shallow, about 0.026 eV from the conduction-band bottom by a hydrogen-like model.", "The level (+1/0) is shallow: no deeper state of its electron was found by a search that began in PBEsol, and a hydrogen-like model with a calculated band mass of 0.21 free-electron masses binds it by roughly 0.026 eV.", "At a charge of +1, it has 4 N at 1.75 to 1.80 Å, where Ga had 4 N at 1.93 to 1.97 Å.", "These energies put the crystal 71 meV per atom above its competing phases of other formulas, so it is taken as level with them, which narrows the chemical potentials' range or fixes them.", "At a charge of −1 the extra electrons spread widely from each of the search's usual starting structures that settled in PBEsol, whose conduction band lies too low. So four distorted starting structures were relaxed again at a k-point where that band lies 0.95 eV higher. The lowest structure that kept those electrons localised was relaxed in r²SCAN at the usual k-point, but gave no such state there. A DX centre isn't ruled out.", "The levels on the other sites are only for information, and are from r²SCAN's energies in the first supercell, counted from HSE06's valence-band top. On Ga5 it costs 0.12 eV more in mid-gap, and has (+1/0) shallow, about 0.026 eV from the conduction-band bottom by a hydrogen-like model. On Ga1 it costs 0.23 eV more in mid-gap, and has (+1/0) shallow, about 0.026 eV from the conduction-band bottom by a hydrogen-like model.", "N₂ is taken as no richer than at 1000 K and 1 bar, and all else is at 0 K. With the Fermi level less than 2.44 eV above the valence-band top its energy is below zero, so it would form until it had pushed the Fermi level back. No growth is in equilibrium with so unstable a crystal. Its own atoms' chemical potentials are on average 0.07 eV higher than those that are used, and one element's may be several times that, which would shift the formation energies, but not the levels."]}, "run_times": {"this_property": ["Our DFT code, r²SCAN single point (16 atoms, 45 k-points): 11 s on 4 vCPUs (Intel Xeon 6975P-C).", "Our DFT code, HSE06 single point with band energies (16 atoms, 45 k-points, bands at 5 k-points): 92 s on 16 vCPUs (AMD EPYC).", "Our DFT code, r²SCAN single point with band energies (16 atoms, 100 k-points, bands at 4 k-points): 21 s on 4 vCPUs (AMD EPYC).", "Our DFT code, r²SCAN DFPT Γ-point phonons, permittivity and Born charges with their ground state (16 atoms, 96 k-points, further k-points of its own for the field's response): 2.6 min on 4 vCPUs (AMD EPYC 9R45).", "pydefect, finite-size charge corrections, 37 runs: 1 to 3 s each on 4 vCPUs, summing to 79 s.", "Its runs, timed or not, include those on the perfect crystal, and any on an element, but not those behind its hull of competing phases."]}}